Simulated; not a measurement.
{"title": "Diffusion of Hf through Ti₂AlC, by Al vacancies", "series": ["Guests in Ti₂AlC, on the Al site", "Hf in conducting carbides, on a metal's site"], "method": "Plane-wave PAW DFT in our DFT code, in a neutral periodic cell of the ideal crystal, of fixed size, at 0 K, with no zero-point energy or spin–orbit coupling. The learned potential PET-OMat-S 1.0 proposed starting structures, and gives none of the values. r²SCAN relaxed them with quicker settings: a 2×2×2 k-mesh, a smearing of 0.2 eV, coarser grids, larger cores for a host's late metals, and plane waves that fade out around 390 eV. r²SCAN's energies are single points at those structures, on a 6×6×5 mesh (interpolated from a coarser one) with that cutoff at 390 eV and a search for lower electronic and magnetic states, and are extrapolated from a smearing of 0.1 eV to none. PBEsol, RPBE and optB86b-vdW gave single points on the coarse mesh, with spin only where r²SCAN has moments and with those structures stretched to each one's own lattice, and take r²SCAN's correction for the mesh.", "search": "The potential found 10 forms and tried 35 paths between them. r²SCAN then made 6 relaxations, screened the saddles that could matter by single points, and made 5 climbing-image elastic bands, from bent starts. No saddle's vibrations were calculated. The search allows one vacancy, within 6.1 Å of the guest, and at most one host atom on a wrong site, so it leaves out clusters of vacancies. This is diffusion through the perfect lattice, while in a real film grain boundaries are often much faster.", "definitions": "The migration barrier is the highest saddle of the lowest path found on which the guest can travel without end, over the defect's lowest form. The pair has to travel as a whole, so the vacancy must also get round the guest, or leave it and come back. A binding energy is positive where the two attract. The activation energies are the highest saddle over the lone guest on its site, with and without the cost of making the vacancy, and hold at low temperature while few guests are paired. But where a vacancy costs less than the binding energy, most guests on these sites are paired in equilibrium, so the one with equilibrium vacancies counts from the pair, and equals the migration barrier. Clusters aren't allowed for. A guest that prefers another sort of site has to pay that difference too. A removed host atom joins its own pure element (hexagonal close-packed Ti; face-centred cubic Al; diamond), so energies for different sites aren't for one equilibrium. A relaxation volume is by how much the defect would swell the crystal at a fixed shape (which the bulk modulus also assumes), and directions are on the conventional cell's three axes.", "known_errors": "Against measurements, the main method's activation energies with equilibrium vacancies, taken at a pure element's chemical potential or midway between the two and not at these records' narrower limits, were 51% off on average (2.25 eV, and at worst 101% too high, for Mo in MoSi₂) for 10 cases in TiC, ZrC, NbC, NiAl, MoSi₂, TiSi₂, CoSi₂ and TiN, and 9 were too high. That misses our mark for the values. The other functionals erred alike. The cell's size and the search's limits explain a part. The rest, which wasn't tested, is probably that real samples are off stoichiometry, and diffuse by clusters of defects or along boundaries. So diffusion in a real film may be many decades faster. The barrier wasn't checked apart from the other terms. In tests, a final mesh 1.6 times as dense moved 9 barriers by 0.01 eV on average (0.4% of their size, and 0.03 eV at most), and 21 vacancies' formation energies by 0.03 eV on average (1.4% of their size, and 0.13 eV at most). Cells of twice the size moved 14 barriers by 0.09 eV on average (3.0% of their size, and 0.39 eV at most), and 12 vacancies' formation energies by 0.07 eV on average (2.3% of their size, and 0.29 eV at most). VASP in our DFT code's place moved 7 barriers by 0.01 eV on average (0.3% of their size, and 0.02 eV at most), and 4 vacancies' formation energies by 0.01 eV on average (0.3% of their size, and 0.02 eV at most). The search can miss a lower path or form. Of 53 routes that a test searched again, twice as hard and with other potentials, 4 ended with a saddle or a resting form over 0.1 eV lower, and 2 with one that much higher, by up to 23% of the barrier. Binding energies are less sure in proportion. The denser mesh moved 7 of them by 0.03 eV on average (9% of their size, and 0.06 eV at most), and the larger cells moved 10 by 0.04 eV (10%, and 0.14 eV at most).", "doubts": ["Some of these results are doubtful; see the notes after them."], "host": {"name": "Ti₂AlC", "structure": "layered MAX phase", "space_group": "P6_3/mmc (194)", "r²SCAN lattice constants, Å": [3.055, 3.055, 13.717], "r²SCAN bulk modulus, GPa": 147, "supercell": "128 sites, at least 12.22 Å from their images", "formation energy, eV per atom": {"r²SCAN": -0.83, "PBEsol": -0.77, "RPBE": -0.74, "optB86b-vdW": -0.77}, "r²SCAN mean Bader charges, e": {"Ti": 1.45, "Al": -0.82, "C": -2.07}}, "values": {"migration barrier, eV": {"r²SCAN": 1.04, "PBEsol": 1.0, "RPBE": 0.96, "optB86b-vdW": 0.96}, "vacancy's formation energy, eV": {"against pure Al": {"r²SCAN": 3.05, "PBEsol": 3.01, "RPBE": 2.76, "optB86b-vdW": 3.0}}, "activation energy with equilibrium vacancies, eV": {"against pure Al": {"r²SCAN": 4.07, "PBEsol": 3.99, "RPBE": 3.7, "optB86b-vdW": 3.93}}, "binding energy of the lowest pair, eV": {"r²SCAN": 0.01, "PBEsol": 0.02, "RPBE": 0.02, "optB86b-vdW": 0.03}, "activation energy at a fixed concentration of vacancies, eV": {"r²SCAN": 1.03, "PBEsol": 0.97, "RPBE": 0.94, "optB86b-vdW": 0.93}, "r²SCAN binding energy of a pair 5.29 Å apart, eV": 0.01, "the path's highest hop that moves the guest": {"in which": "the guest moves 3.08 Å", "its top over the lowest pair, eV": {"r²SCAN": 0.81, "PBEsol": 0.72, "RPBE": 0.74, "optB86b-vdW": 0.69}}, "directions": "That barrier is for travel within the (0 0 1) plane or any equivalent. No way in all three dimensions was established. A vacancy that goes further than 6.1 Å from the guest wasn't tried, and might open more directions at that barrier.", "agreement": "r²SCAN, PBEsol, RPBE and optB86b-vdW put the migration barrier from 0.96 to 1.04 eV, a spread of 8% of r²SCAN's value."}, "rates": {"about": "Each is log₁₀ of a rate in s⁻¹, as ν exp(−E/kT) with that functional's energy. ν is 4.2 THz, the frequency in a sine-shaped well of the limiting hop's r²SCAN height, length and mass. That leaves out the entropy and the number of equivalent hops, which can add two or more decades, and an error of 0.1 eV is 0.75 decades at 400 °C.", "one pair's passages over the highest saddle": {"100 °C": {"r²SCAN": -1.4, "PBEsol": -0.9, "RPBE": -0.3, "optB86b-vdW": -0.3}, "400 °C": {"r²SCAN": 4.8, "PBEsol": 5.1, "RPBE": 5.5, "optB86b-vdW": 5.4}, "800 °C": {"r²SCAN": 7.7, "PBEsol": 7.9, "RPBE": 8.1, "optB86b-vdW": 8.1}}}, "the lowest form, in r²SCAN": {"form": "The guest is on a site of Al, 0.04 Å from its centre. Empty site: Al (5.3 Å from the guest).", "guest's nearest atoms' distances, Å": {"Ti": [2.91, 2.91, 2.92, 2.92, 2.93, 2.93], "Al": [3.03, 3.05, 3.05, 3.07, 3.08, 3.09]}, "guest's Bader charge, e": -0.03, "guest's Bader volume, Å³": 22.6, "guest's moment, μB": 0.28, "relaxation volume, Å³": 3.8, "atoms around the guest (x y z from it, Å)": "Ti -0.02 1.74 -2.33; Ti -0.02 1.74 2.33; Ti 1.52 -0.92 -2.32; Ti 1.51 -0.92 2.32; Ti -1.55 -0.91 -2.31; Ti -1.55 -0.91 2.31; Al 1.48 2.65 0.00; Al 3.05 -0.06 0.00; Al -1.52 2.65 0.00; Al 1.54 -2.66 0.00; Al -3.08 -0.07 0.00; Al -1.57 -2.66 0.00"}, "the highest saddle, in r²SCAN": {"on a hop in which": "an atom of Al moves 3.22 Å", "that atom's nearest atoms' distances, Å": {"Al": [2.59, 2.98], "Ti": [2.68, 2.69, 3.05, 3.05, 3.06, 3.07]}, "guest's nearest atoms' distances, Å": {"Ti": [2.9, 2.9, 2.91, 2.91, 2.96, 2.96], "Al": [3.04, 3.06, 3.07, 3.08, 3.1]}, "guest's Bader charge, e": -0.09, "guest's Bader volume, Å³": 24.2, "guest's moment, μB": 0.33, "relaxation volume, Å³": 5.7, "atoms around the guest (x y z from it, Å)": "Ti 1.53 -0.80 -2.33; Ti 1.53 -0.81 2.33; Ti -1.54 -0.83 -2.33; Ti -1.54 -0.83 2.33; Ti 0.01 1.83 -2.32; Ti 0.01 1.83 2.32; Al -1.54 -2.62 0.00; Al -1.47 2.68 0.00; Al -3.07 0.01 0.00; Al 3.08 0.01 0.00; Al 1.49 2.71 0.00"}, "path": {"about": "Energies here are r²SCAN's with the quicker settings, over form A, which is the lowest with the final ones. These hops can be repeated without end, and each round advances the guest by 2.65 Å along [1 2 0] on average.", "forms": {"A": {"energy, eV": 0.0, "form": "The guest is on a site of Al, 0.04 Å from its centre. Empty site: Al (5.3 Å from the guest)."}, "B": {"energy, eV": 0.14, "form": "The guest is on a site of Al, 0.02 Å from its centre. Empty site: Al (3.1 Å from the guest)."}, "C": {"energy, eV": 0.02, "form": "The guest is on a site of Al, 0.01 Å from its centre. Empty site: Al (5.3 Å from the guest)."}}, "hops": [{"from": "A", "to": "B", "in which": "an atom of Al moves 3.1 Å", "top, eV": 0.97}, {"from": "B", "to": "C", "in which": "an atom of Al moves 3.22 Å", "top, eV": 1.04}, {"from": "C", "to": "B", "in which": "an atom of Al moves 3.22 Å", "top, eV": 1.04}, {"from": "B", "to": "B", "in which": "the guest moves 3.08 Å", "top, eV": 0.79}, {"from": "B", "to": "A", "in which": "an atom of Al moves 3.1 Å", "top, eV": 0.97}]}, "notes_on_the_results": {"doubts": ["A host atom's hop limits the path, and atoms can take wrong sites well under its top. Cycles with two host atoms on wrong sites weren't tried, so the barrier is an upper bound."]}, "run_times": ["r²SCAN relaxation of the perfect supercell, in our DFT code (128 atoms): 74 s on 16 vCPUs (AMD EPYC).", "r²SCAN single points at the full cutoff, on the fine mesh with a search for lower electronic states, and on the coarse mesh, in our DFT code, 2 runs (127 to 128 atoms): 352 to 357 s each on 32 vCPUs (AMD EPYC).", "single points in PBEsol, RPBE, optB86b-vdW, in our DFT code, 2 runs (127 to 128 atoms): 167 to 175 s each on 8 vCPUs (AMD EPYC).", "relaxations of a reference crystal or molecule in each functional, in our DFT code, 10 runs (1 to 8 atoms): 4 to 49 s each on 8 vCPUs (AMD EPYC, Intel Xeon).", "a search for forms and paths with the learned potential PET-OMat-S 1.0, which only proposes structures (127 atoms): 523 s on 8 vCPUs (AMD EPYC).", "a stretch of the search for the lowest path, which is many r²SCAN relaxations and elastic bands, in our DFT code (127 atoms): 93 s on one H100.", "r²SCAN single points at the full cutoff, on the fine mesh with a search for lower electronic states, and on the coarse mesh, in our DFT code, 7 runs (127 to 128 atoms): 40 to 72 s each on one H100.", "single points in PBEsol, RPBE, optB86b-vdW, in our DFT code, 2 runs (127 to 128 atoms): 26 to 112 s each on one H100.", "a search for single sites' forms with the learned potential PET-OMat-S 1.0, which only proposes structures, 2 runs (127 to 128 atoms): 56 to 171 s each on 4 vCPUs (Intel Xeon).", "r²SCAN relaxations of one site, in our DFT code, 2 runs (127 to 128 atoms): 98 to 120 s each on 8 vCPUs (AMD EPYC, AMD EPYC 9755)."]}